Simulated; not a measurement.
{"material": "amorphous Y₀.₇Ti₀.₃O₁.₆₅ on GaN", "family": "amorphous insulators on GaN and silicon carbide", "design": {"channel": "GaN", "host": "Y", "guest": "Ti", "share": 0.3, "nitrogen": 0}, "what": "one periodic stack of amorphous Y₀.₇Ti₀.₃O₁.₆₅ and GaN(0001), with two interfaces", "formula": "Ga120Ti12Y28H18N120O75", "method": "Quenched from the melt with the learned potential PET-MAD, and partly relaxed in r²SCAN with the channel's inner planes held. The barriers use this stack's line-up, HSE06 edges for the channel, and dielectric-dependent PBE0 edges for the vibrating glass. The channel is two mirrored halves, whose backs are capped with hydrogen and face each other across a gap.", "check_against_measurements": {"summary": "Barriers for holes were compared with 18 photoemission values from three groups, mostly of simple oxides on GaN. A change of insulator within one group's values was 0.63 eV off, against 1.03 eV for predicting no change, but among the metal oxides alone it was hardly better than predicting no change. Barriers for electrons failed the same check (1.6 eV off, no better than no change), and oxynitrides, the interface's own dipole and the other properties are unchecked.", "properties": {"barrier for holes": {"bar": "missed, with an error in a change of 0.63 eV, where 0.5 was allowed and predicting no change gives 1.03", "least_change_taken_as_resolved": "0.65 eV"}}, "failed": {"barrier for electrons": "an error in a change of 1.63 eV, against a bar of 0.50 and 1.60 for predicting no change"}}, "known_limit": "Against 12 measured cases on GaN and SiC, ten of this method's conduction edges were within about 0.8 eV, as often high as low. MgO's was about 3 eV too low, and that of an oxide of Al and Ti 1.5 eV too high. So a change in the barrier for electrons between insulators was no better than predicting none.", "caveats": ["By our own rule, a cell is partly crystallised if its cations' strongest Bragg peak is over half a perfect crystal's. Glassy ones have 0.15 to 0.4 of it, and some lie between.", "The hybrid's gaps of these glasses can miss those of real films by about 2 eV either way. Silica's is 9.9 eV against a measured 8.9 (Afanas'ev and Stesmans, 2000), and MgO's barriers on GaN are 2.3 eV for holes and 0.1 for electrons, against a measured 1.2 and 2.8 (Supardan and colleagues, 2019)."], "quench_ps": 13.8, "partly_crystallised": false, "strongest_bragg_peak_of_the_cations": 0.357, "barriers_ev": {"electrons": 0.929, "holes": 1.439}, "r2scan_gap_at_one_k_point_ev": 1.778, "largest_force_left_ev_angstrom": 0.066, "structure_from_learned_potential": {"lattice_angstrom": [[9.567, 5.524, 0.0], [-9.567, 5.524, 0.0], [0.0, 0.0, 45.623]], "sites_fractional": [["Ga", 0.0051, 0.498, 0.6155], ["Ga", 0.1644, 0.8283, 0.6142], ["Ga", 0.0002, 0.0037, 0.6154], ["Ga", 0.1658, 0.3328, 0.618], ["Ga", 0.3438, 0.6723, 0.6159], ["Ga", 0.328, 0.1614, 0.6144], ["Ga", 0.5006, 0.4972, 0.6176], ["Ga", 0.6723, 0.8285, 0.6142], ["Ga", 0.497, 0.0027, 0.6152], ["Ga", 0.6647, 0.3304, 0.6148], ["Ga", 0.8325, 0.662, 0.6136], ["Ga", 0.8244, 0.1589, 0.6166], ["N", 0.1711, 0.6649, 0.6011], ["N", 0.3303, 0.9962, 0.6004], ["N", 0.1659, 0.169, 0.601], ["N", 0.3329, 0.4993, 0.6027], ["N", 0.5072, 0.8396, 0.6013], ["N", 0.4974, 0.3288, 0.6014], ["N", 0.6641, 0.659, 0.6002], ["N", 0.8332, 0.9994, 0.6004], ["N", 0.664, 0.165, 0.6008], ["N", 0.8355, 0.4953, 0.6011], ["N", 0.9998, 0.8343, 0.6013], ["N", 0.9967, 0.3266, 0.6025], ["Ga", 0.1675, 0.6661, 0.5583], ["Ga", 0.3333, 0.9997, 0.5579], ["Ga", 0.1663, 0.1675, 0.5584], ["Ga", 0.3331, 0.4994, 0.5593], ["Ga", 0.5011, 0.8344, 0.5585], ["Ga", 0.4998, 0.3332, 0.5586], ["Ga", 0.6657, 0.6651, 0.558], ["Ga", 0.8334, 0.0003, 0.5582], ["Ga", 0.6666, 0.1664, 0.5583], ["Ga", 0.8338, 0.499, 0.5582], ["Ga", 0.0, 0.8341, 0.5583], ["Ga", 0.9998, 0.3319, 0.5592], ["N", 0.0, 0.5, 0.544], ["N", 0.1667, 0.8333, 0.544], ["N", 0.0, 0.0, 0.544], ["N", 0.1667, 0.3333, 0.544], ["N", 0.3333, 0.6667, 0.544], ["N", 0.3333, 0.1667, 0.544], ["N", 0.5, 0.5, 0.544], ["N", 0.6667, 0.8333, 0.544], ["N", 0.5, 0.0, 0.544], ["N", 0.6667, 0.3333, 0.544], ["N", 0.8333, 0.6667, 0.544], ["N", 0.8333, 0.1667, 0.544], ["Ga", 0.0, 0.5, 0.5011], ["Ga", 0.1667, 0.8333, 0.5011], ["Ga", 0.0, 0.0, 0.5011], ["Ga", 0.1667, 0.3333, 0.5011], ["Ga", 0.3333, 0.6667, 0.5011], ["Ga", 0.3333, 0.1667, 0.5011], ["Ga", 0.5, 0.5, 0.5011], ["Ga", 0.6667, 0.8333, 0.5011], ["Ga", 0.5, 0.0, 0.5011], ["Ga", 0.6667, 0.3333, 0.5011], ["Ga", 0.8333, 0.6667, 0.5011], ["Ga", 0.8333, 0.1667, 0.5011], ["N", 0.1667, 0.6667, 0.4871], ["N", 0.3333, 1.0, 0.4871], ["N", 0.1667, 0.1667, 0.4871], ["N", 0.3333, 0.5, 0.4871], ["N", 0.5, 0.8333, 0.4871], ["N", 0.5, 0.3333, 0.4871], ["N", 0.6667, 0.6667, 0.4871], ["N", 0.8333, 1.0, 0.4871], ["N", 0.6667, 0.1667, 0.4871], ["N", 0.8333, 0.5, 0.4871], ["N", 0.0, 0.8333, 0.4871], ["N", 1.0, 0.3333, 0.4871], ["Ga", 0.1667, 0.6667, 0.4442], ["Ga", 0.3333, 1.0, 0.4442], ["Ga", 0.1667, 0.1667, 0.4442], ["Ga", 0.3333, 0.5, 0.4442], ["Ga", 0.5, 0.8333, 0.4442], ["Ga", 0.5, 0.3333, 0.4442], ["Ga", 0.6667, 0.6667, 0.4442], ["Ga", 0.8333, 1.0, 0.4442], ["Ga", 0.6667, 0.1667, 0.4442], ["Ga", 0.8333, 0.5, 0.4442], ["Ga", 0.0, 0.8333, 0.4442], ["Ga", 1.0, 0.3333, 0.4442], ["N", 0.0, 0.5, 0.4302], ["N", 0.1667, 0.8333, 0.4302], ["N", 0.0, 0.0, 0.4302], ["N", 0.1667, 0.3333, 0.4302], ["N", 0.3333, 0.6667, 0.4302], ["N", 0.3333, 0.1667, 0.4302], ["N", 0.5, 0.5, 0.4302], ["N", 0.6667, 0.8333, 0.4302], ["N", 0.5, 0.0, 0.4302], ["N", 0.6667, 0.3333, 0.4302], ["N", 0.8333, 0.6667, 0.4302], ["N", 0.8333, 0.1667, 0.4302], ["Ga", 0.0, 0.5, 0.3873], ["Ga", 0.1667, 0.8333, 0.3873], ["Ga", 0.0, 0.0, 0.3873], ["Ga", 0.1667, 0.3333, 0.3873], ["Ga", 0.3333, 0.6667, 0.3873], ["Ga", 0.3333, 0.1667, 0.3873], ["Ga", 0.5, 0.5, 0.3873], ["Ga", 0.6667, 0.8333, 0.3873], ["Ga", 0.5, 0.0, 0.3873], ["Ga", 0.6667, 0.3333, 0.3873], ["Ga", 0.8333, 0.6667, 0.3873], ["Ga", 0.8333, 0.1667, 0.3873], ["N", 0.1667, 0.6667, 0.3733], ["N", 0.3333, 1.0, 0.3733], ["N", 0.1667, 0.1667, 0.3733], ["N", 0.3333, 0.5, 0.3733], ["N", 0.5, 0.8333, 0.3733], ["N", 0.5, 0.3333, 0.3733], ["N", 0.6667, 0.6667, 0.3733], ["N", 0.8333, 1.0, 0.3733], ["N", 0.6667, 0.1667, 0.3733], ["N", 0.8333, 0.5, 0.3733], ["N", 0.0, 0.8333, 0.3733], ["N", 1.0, 0.3333, 0.3733], ["H", 0.3333, 1.0, 0.3509], ["H", 0.1667, 0.1667, 0.3509], ["H", 0.3333, 0.5, 0.3509], ["H", 0.5, 0.8333, 0.3509], ["H", 0.6667, 0.6667, 0.3509], ["H", 0.6667, 0.1667, 0.3509], ["H", 0.8333, 0.5, 0.3509], ["H", 0.0, 0.8333, 0.3509], ["H", 1.0, 0.3333, 0.3509], ["Ga", 0.0043, 0.5015, 0.0008], ["Ga", 0.172, 0.8375, 0.0078], ["Ga", 0.0055, 0.0079, 0.0007], ["Ga", 0.171, 0.3362, 0.0002], ["Ga", 0.338, 0.6685, 0.9995], ["Ga", 0.3405, 0.1704, 0.9979], ["Ga", 0.5054, 0.5032, 0.9976], ["Ga", 0.6763, 0.8394, 0.9996], ["Ga", 0.5061, 0.9971, 0.9996], ["Ga", 0.6725, 0.3376, 0.0011], ["Ga", 0.8408, 0.6756, 0.0003], ["Ga", 0.8354, 0.1701, 0.001], ["N", 0.1724, 0.6702, 0.0146], ["N", 0.3396, 0.004, 0.014], ["N", 0.1744, 0.1714, 0.0134], ["N", 0.3383, 0.5022, 0.0135], ["N", 0.505, 0.8309, 0.0141], ["N", 0.5035, 0.3373, 0.0138], ["N", 0.6712, 0.669, 0.0136], ["N", 0.8384, 0.0053, 0.0147], ["N", 0.6685, 0.168, 0.0148], ["N", 0.8414, 0.5081, 0.0139], ["N", 0.006, 0.8403, 0.0149], ["N", 0.0047, 0.3358, 0.0146], ["Ga", 0.1677, 0.6654, 0.0578], ["Ga", 0.3365, 0.0032, 0.0574], ["Ga", 0.1683, 0.1677, 0.0565], ["Ga", 0.3347, 0.5002, 0.0564], ["Ga", 0.5008, 0.8328, 0.0566], ["Ga", 0.5002, 0.3344, 0.0563], ["Ga", 0.6662, 0.6664, 0.0564], ["Ga", 0.8334, 0.0005, 0.0571], ["Ga", 0.6669, 0.1669, 0.057], ["Ga", 0.8342, 0.501, 0.0568], ["Ga", 0.9989, 0.834, 0.058], ["Ga", 0.0007, 0.333, 0.0571], ["N", 0.0, 0.5, 0.071], ["N", 0.1667, 0.8333, 0.071], ["N", 0.0, 0.0, 0.071], ["N", 0.1667, 0.3333, 0.071], ["N", 0.3333, 0.6667, 0.071], ["N", 0.3333, 0.1667, 0.071], ["N", 0.5, 0.5, 0.071], ["N", 0.6667, 0.8333, 0.071], ["N", 0.5, 0.0, 0.071], ["N", 0.6667, 0.3333, 0.071], ["N", 0.8333, 0.6667, 0.071], ["N", 0.8333, 0.1667, 0.071], ["Ga", 0.0, 0.5, 0.1139], ["Ga", 0.1667, 0.8333, 0.1139], ["Ga", 0.0, 0.0, 0.1139], ["Ga", 0.1667, 0.3333, 0.1139], ["Ga", 0.3333, 0.6667, 0.1139], ["Ga", 0.3333, 0.1667, 0.1139], ["Ga", 0.5, 0.5, 0.1139], ["Ga", 0.6667, 0.8333, 0.1139], ["Ga", 0.5, 0.0, 0.1139], ["Ga", 0.6667, 0.3333, 0.1139], ["Ga", 0.8333, 0.6667, 0.1139], ["Ga", 0.8333, 0.1667, 0.1139], ["N", 0.1667, 0.6667, 0.1279], ["N", 0.3333, 1.0, 0.1279], ["N", 0.1667, 0.1667, 0.1279], ["N", 0.3333, 0.5, 0.1279], ["N", 0.5, 0.8333, 0.1279], ["N", 0.5, 0.3333, 0.1279], ["N", 0.6667, 0.6667, 0.1279], ["N", 0.8333, 1.0, 0.1279], ["N", 0.6667, 0.1667, 0.1279], ["N", 0.8333, 0.5, 0.1279], ["N", 0.0, 0.8333, 0.1279], ["N", 1.0, 0.3333, 0.1279], ["Ga", 0.1667, 0.6667, 0.1708], ["Ga", 0.3333, 1.0, 0.1708], ["Ga", 0.1667, 0.1667, 0.1708], ["Ga", 0.3333, 0.5, 0.1708], ["Ga", 0.5, 0.8333, 0.1708], ["Ga", 0.5, 0.3333, 0.1708], ["Ga", 0.6667, 0.6667, 0.1708], ["Ga", 0.8333, 1.0, 0.1708], ["Ga", 0.6667, 0.1667, 0.1708], ["Ga", 0.8333, 0.5, 0.1708], ["Ga", 0.0, 0.8333, 0.1708], ["Ga", 1.0, 0.3333, 0.1708], ["N", 0.0, 0.5, 0.1848], ["N", 0.1667, 0.8333, 0.1848], ["N", 0.0, 0.0, 0.1848], ["N", 0.1667, 0.3333, 0.1848], ["N", 0.3333, 0.6667, 0.1848], ["N", 0.3333, 0.1667, 0.1848], ["N", 0.5, 0.5, 0.1848], ["N", 0.6667, 0.8333, 0.1848], ["N", 0.5, 0.0, 0.1848], ["N", 0.6667, 0.3333, 0.1848], ["N", 0.8333, 0.6667, 0.1848], ["N", 0.8333, 0.1667, 0.1848], ["Ga", 0.0, 0.5, 0.2277], ["Ga", 0.1667, 0.8333, 0.2277], ["Ga", 0.0, 0.0, 0.2277], ["Ga", 0.1667, 0.3333, 0.2277], ["Ga", 0.3333, 0.6667, 0.2277], ["Ga", 0.3333, 0.1667, 0.2277], ["Ga", 0.5, 0.5, 0.2277], ["Ga", 0.6667, 0.8333, 0.2277], ["Ga", 0.5, 0.0, 0.2277], ["Ga", 0.6667, 0.3333, 0.2277], ["Ga", 0.8333, 0.6667, 0.2277], ["Ga", 0.8333, 0.1667, 0.2277], ["N", 0.1667, 0.6667, 0.2417], ["N", 0.3333, 1.0, 0.2417], ["N", 0.1667, 0.1667, 0.2417], ["N", 0.3333, 0.5, 0.2417], ["N", 0.5, 0.8333, 0.2417], ["N", 0.5, 0.3333, 0.2417], ["N", 0.6667, 0.6667, 0.2417], ["N", 0.8333, 1.0, 0.2417], ["N", 0.6667, 0.1667, 0.2417], ["N", 0.8333, 0.5, 0.2417], ["N", 0.0, 0.8333, 0.2417], ["N", 1.0, 0.3333, 0.2417], ["H", 0.3333, 1.0, 0.2641], ["H", 0.1667, 0.1667, 0.2641], ["H", 0.3333, 0.5, 0.2641], ["H", 0.5, 0.8333, 0.2641], ["H", 0.6667, 0.6667, 0.2641], ["H", 0.6667, 0.1667, 0.2641], ["H", 0.8333, 0.5, 0.2641], ["H", 0.0, 0.8333, 0.2641], ["H", 1.0, 0.3333, 0.2641], ["O", 0.8979, 0.4161, 0.7698], ["O", 0.843, 0.0463, 0.9084], ["Ti", 0.0505, 0.192, 0.7569], ["O", 0.5123, 0.5132, 0.9568], ["O", 0.1705, 0.8201, 0.655], ["Ti", 0.4307, 0.907, 0.8716], ["O", 0.1825, 0.3508, 0.9586], ["Y", 0.7414, 0.2091, 0.7451], ["O", 0.6409, 0.6868, 0.7432], ["O", 0.4695, 0.7003, 0.8338], ["O", 0.7021, 0.343, 0.7127], ["O", 0.2921, 0.1278, 0.6545], ["O", 0.2737, 0.8462, 0.7079], ["O", 0.4703, 0.7597, 0.7194], ["Ti", 0.5705, 0.1794, 0.6837], ["O", 0.0472, 0.5102, 0.9618], ["O", 0.8407, 0.6501, 0.6534], ["O", 0.8617, 0.6714, 0.7156], ["O", 0.4104, 0.1571, 0.7025], ["O", 0.731, 0.3807, 0.8411], ["Y", 0.5296, 0.3015, 0.8673], ["O", 0.4516, 0.4301, 0.7264], ["Y", 0.5177, 0.7163, 0.9316], ["O", 0.1648, 0.6513, 0.7659], ["O", 0.2472, 0.4507, 0.843], ["O", 0.6047, 0.0676, 0.7088], ["Ti", 0.8726, 0.8676, 0.9381], ["O", 0.3447, 0.5112, 0.9064], ["Ti", 0.798, 0.0544, 0.8691], ["Y", 0.1963, 0.987, 0.8801], ["O", 0.5146, 0.497, 0.8547], ["Y", 0.8238, 0.7357, 0.8739], ["O", 0.5374, 0.3407, 0.9123], ["O", 0.2599, 0.8385, 0.854], ["O", 0.3858, 0.7113, 0.6554], ["Ti", 0.4265, 0.5884, 0.7363], ["O", 0.2384, 0.5103, 0.7219], ["Y", 0.867, 0.8221, 0.6797], ["O", 0.7133, 0.8241, 0.7927], ["O", 0.8087, 0.6879, 0.8276], ["O", 0.7443, 0.238, 0.9054], ["Y", 0.6096, 0.9328, 0.808], ["Y", 0.9493, 0.3017, 0.8097], ["O", 0.9912, 0.8849, 0.9044], ["O", 0.506, 0.9793, 0.9607], ["Y", 0.7142, 0.5228, 0.9335], ["Y", 0.3363, 0.3196, 0.6815], ["O", 0.1578, 0.3204, 0.6596], ["Ti", 0.1694, 0.4913, 0.9401], ["Ti", 0.0782, 0.4877, 0.7464], ["O", 0.1238, 0.3849, 0.776], ["O", 0.9988, 0.0033, 0.9606], ["Y", 0.581, 0.892, 0.6774], ["Y", 0.5417, 0.1562, 0.9366], ["Y", 0.2672, 0.613, 0.8053], ["Y", 0.8551, 0.4986, 0.6795], ["O", 0.7052, 0.8475, 0.9596], ["Y", 0.4296, 0.9234, 0.7439], ["Y", 0.9338, 0.914, 0.8058], ["Y", 0.342, 0.3231, 0.9276], ["Y", 0.6767, 0.5099, 0.7359], ["Ti", 0.2451, 0.9699, 0.6795], ["O", 0.3757, 0.2597, 0.7969], ["Y", 0.3597, 0.1963, 0.7495], ["O", 0.9281, 0.9891, 0.7583], ["O", 0.4408, 0.1157, 0.8369], ["O", 0.4892, 0.4689, 0.6568], ["O", 0.65, 0.9728, 0.7581], ["O", 0.4119, 0.5867, 0.776], ["O", 0.261, 0.9746, 0.76], ["O", 0.701, 0.7123, 0.912], ["O", 0.395, 0.8529, 0.7945], ["O", 0.0333, 0.3898, 0.9103], ["Ti", 0.7393, 0.881, 0.7457], ["O", 0.0256, 0.5622, 0.7156], ["O", 0.3573, 0.1736, 0.958], ["O", 0.9891, 0.0155, 0.6556], ["O", 0.6859, 0.3502, 0.9617], ["O", 0.9517, 0.242, 0.7315], ["O", 0.026, 0.7887, 0.7876], ["O", 0.6917, 0.8138, 0.6538], ["O", 0.4871, 0.0241, 0.6572], ["O", 0.5346, 0.1604, 0.761], ["O", 0.1291, 0.0021, 0.836], ["O", 0.3264, 0.6484, 0.9587], ["Y", 0.5935, 0.6072, 0.8061], ["O", 0.4392, 0.7646, 0.8898], ["Y", 0.906, 0.4281, 0.8725], ["Y", 0.2297, 0.2381, 0.8303], ["O", 0.04, 0.1566, 0.8018], ["O", 0.1777, 0.2058, 0.7325], ["O", 0.0984, 0.9391, 0.7015], ["O", 0.6689, 0.3209, 0.656], ["O", 0.8625, 0.7138, 0.96], ["Y", 0.2129, 0.641, 0.6836], ["Ti", 0.878, 0.219, 0.9237], ["Ti", 0.3979, 0.5668, 0.8649], ["O", 0.787, 0.9419, 0.7074], ["O", 0.7904, 0.1319, 0.657], ["O", 0.2902, 0.2143, 0.8796], ["O", 0.4089, 0.0212, 0.8975], ["O", 0.7336, 0.1637, 0.7993], ["O", 0.0263, 0.5032, 0.656], ["Y", 0.2612, 0.9409, 0.8081], ["O", 0.8417, 0.5628, 0.8933], ["O", 0.833, 0.9351, 0.8504], ["Y", 0.8966, 0.5755, 0.8034], ["O", 0.0311, 0.5174, 0.8293], ["Y", 0.5917, 0.2569, 0.8036], ["Y", 0.9627, 0.1635, 0.6817], ["Y", 0.0787, 0.7874, 0.7371], ["O", 0.843, 0.1911, 0.9612], ["O", 0.616, 0.999, 0.8564], ["O", 0.9126, 0.2295, 0.8564], ["O", 0.6759, 0.4805, 0.7836]]}, "structure_after_r2scan": {"lattice_angstrom": [[9.567, 5.524, 0.0], [-9.567, 5.524, 0.0], [0.0, 0.0, 45.623]], "sites_fractional": [["Ga", 0.0036, 0.4976, 0.6153], ["Ga", 0.1635, 0.8281, 0.6139], ["Ga", 0.9976, 0.0017, 0.6154], ["Ga", 0.1633, 0.3312, 0.6172], ["Ga", 0.3398, 0.6704, 0.6155], ["Ga", 0.3255, 0.1586, 0.614], ["Ga", 0.4983, 0.4959, 0.6168], ["Ga", 0.6698, 0.8282, 0.6137], ["Ga", 0.4967, 0.0016, 0.6146], ["Ga", 0.6623, 0.3283, 0.6145], ["Ga", 0.831, 0.661, 0.6133], ["Ga", 0.8252, 0.1604, 0.6164], ["N", 0.1689, 0.6644, 0.6008], ["N", 0.3294, 0.9951, 0.6002], ["N", 0.1637, 0.167, 0.6009], ["N", 0.331, 0.4983, 0.6023], ["N", 0.5045, 0.8376, 0.6011], ["N", 0.4952, 0.3271, 0.6013], ["N", 0.6631, 0.6587, 0.6002], ["N", 0.8316, 0.9991, 0.6004], ["N", 0.6636, 0.1642, 0.6006], ["N", 0.8334, 0.4939, 0.6011], ["N", 0.9983, 0.8332, 0.6012], ["N", 0.9962, 0.3274, 0.6021], ["Ga", 0.1672, 0.6662, 0.5582], ["Ga", 0.3332, 0.9996, 0.5578], ["Ga", 0.1659, 0.1672, 0.5583], ["Ga", 0.3328, 0.4994, 0.5591], ["Ga", 0.5008, 0.8342, 0.5583], ["Ga", 0.4995, 0.333, 0.5585], ["Ga", 0.6656, 0.6651, 0.5579], ["Ga", 0.8333, 0.0005, 0.5582], ["Ga", 0.6668, 0.1664, 0.5581], ["Ga", 0.8336, 0.4988, 0.5583], ["Ga", 0.9999, 0.8341, 0.5583], ["Ga", 0.9996, 0.3321, 0.559], ["N", 0.0, 0.5, 0.544], ["N", 0.1667, 0.8333, 0.544], ["N", 0.0, 0.0, 0.544], ["N", 0.1667, 0.3333, 0.544], ["N", 0.3333, 0.6667, 0.544], ["N", 0.3333, 0.1667, 0.544], ["N", 0.5, 0.5, 0.544], ["N", 0.6667, 0.8333, 0.544], ["N", 0.5, 0.0, 0.544], ["N", 0.6667, 0.3333, 0.544], ["N", 0.8333, 0.6667, 0.544], ["N", 0.8333, 0.1667, 0.544], ["Ga", 0.0, 0.5, 0.5011], ["Ga", 0.1667, 0.8333, 0.5011], ["Ga", 0.0, 0.0, 0.5011], ["Ga", 0.1667, 0.3333, 0.5011], ["Ga", 0.3333, 0.6667, 0.5011], ["Ga", 0.3333, 0.1667, 0.5011], ["Ga", 0.5, 0.5, 0.5011], ["Ga", 0.6667, 0.8333, 0.5011], ["Ga", 0.5, 0.0, 0.5011], ["Ga", 0.6667, 0.3333, 0.5011], ["Ga", 0.8333, 0.6667, 0.5011], ["Ga", 0.8333, 0.1667, 0.5011], ["N", 0.1667, 0.6667, 0.4871], ["N", 0.3333, 1.0, 0.4871], ["N", 0.1667, 0.1667, 0.4871], ["N", 0.3333, 0.5, 0.4871], ["N", 0.5, 0.8333, 0.4871], ["N", 0.5, 0.3333, 0.4871], ["N", 0.6667, 0.6667, 0.4871], ["N", 0.8333, 1.0, 0.4871], ["N", 0.6667, 0.1667, 0.4871], ["N", 0.8333, 0.5, 0.4871], ["N", 0.0, 0.8333, 0.4871], ["N", 1.0, 0.3333, 0.4871], ["Ga", 0.1667, 0.6667, 0.4442], ["Ga", 0.3333, 1.0, 0.4442], ["Ga", 0.1667, 0.1667, 0.4442], ["Ga", 0.3333, 0.5, 0.4442], ["Ga", 0.5, 0.8333, 0.4442], ["Ga", 0.5, 0.3333, 0.4442], ["Ga", 0.6667, 0.6667, 0.4442], ["Ga", 0.8333, 1.0, 0.4442], ["Ga", 0.6667, 0.1667, 0.4442], ["Ga", 0.8333, 0.5, 0.4442], ["Ga", 0.0, 0.8333, 0.4442], ["Ga", 1.0, 0.3333, 0.4442], ["N", 0.0, 0.5, 0.4302], ["N", 0.1667, 0.8333, 0.4302], ["N", 0.0, 0.0, 0.4302], ["N", 0.1667, 0.3333, 0.4302], ["N", 0.3333, 0.6667, 0.4302], ["N", 0.3333, 0.1667, 0.4302], ["N", 0.5, 0.5, 0.4302], ["N", 0.6667, 0.8333, 0.4302], ["N", 0.5, 0.0, 0.4302], ["N", 0.6667, 0.3333, 0.4302], ["N", 0.8333, 0.6667, 0.4302], ["N", 0.8333, 0.1667, 0.4302], ["Ga", 0.0, 0.5, 0.3873], ["Ga", 0.1667, 0.8333, 0.3873], ["Ga", 0.0, 0.0, 0.3873], ["Ga", 0.1667, 0.3333, 0.3873], ["Ga", 0.3333, 0.6667, 0.3873], ["Ga", 0.3333, 0.1667, 0.3873], ["Ga", 0.5, 0.5, 0.3873], ["Ga", 0.6667, 0.8333, 0.3873], ["Ga", 0.5, 0.0, 0.3873], ["Ga", 0.6667, 0.3333, 0.3873], ["Ga", 0.8333, 0.6667, 0.3873], ["Ga", 0.8333, 0.1667, 0.3873], ["N", 0.1667, 0.6667, 0.3733], ["N", 0.3333, 1.0, 0.3733], ["N", 0.1667, 0.1667, 0.3733], ["N", 0.3333, 0.5, 0.3733], ["N", 0.5, 0.8333, 0.3733], ["N", 0.5, 0.3333, 0.3733], ["N", 0.6667, 0.6667, 0.3733], ["N", 0.8333, 1.0, 0.3733], ["N", 0.6667, 0.1667, 0.3733], ["N", 0.8333, 0.5, 0.3733], ["N", 0.0, 0.8333, 0.3733], ["N", 1.0, 0.3333, 0.3733], ["H", 0.3333, 1.0, 0.3509], ["H", 0.1667, 0.1667, 0.3509], ["H", 0.3333, 0.5, 0.3509], ["H", 0.5, 0.8333, 0.3509], ["H", 0.6667, 0.6667, 0.3509], ["H", 0.6667, 0.1667, 0.3509], ["H", 0.8333, 0.5, 0.3509], ["H", 0.0, 0.8333, 0.3509], ["H", 1.0, 0.3333, 0.3509], ["Ga", 0.0002, 0.5015, 0.0012], ["Ga", 0.17, 0.8379, 0.0073], ["Ga", 0.0022, 0.0072, 0.9998], ["Ga", 0.1674, 0.3359, 0.0], ["Ga", 0.3339, 0.6672, 0.9991], ["Ga", 0.3369, 0.1706, 0.9979], ["Ga", 0.5016, 0.5027, 0.9974], ["Ga", 0.6729, 0.8384, 0.9994], ["Ga", 0.5024, 0.9972, 0.9995], ["Ga", 0.6693, 0.3375, 0.0007], ["Ga", 0.8373, 0.6746, 0.9998], ["Ga", 0.8325, 0.1699, 0.0007], ["N", 0.1694, 0.6699, 0.0143], ["N", 0.3369, 0.0047, 0.0141], ["N", 0.1703, 0.1707, 0.0132], ["N", 0.3348, 0.5016, 0.0135], ["N", 0.5016, 0.8302, 0.0137], ["N", 0.5007, 0.3372, 0.0137], ["N", 0.6685, 0.6687, 0.0135], ["N", 0.8358, 0.0049, 0.0144], ["N", 0.6661, 0.1683, 0.0146], ["N", 0.8376, 0.5077, 0.0139], ["N", 0.0033, 0.8398, 0.0144], ["N", 0.0017, 0.3357, 0.0145], ["Ga", 0.1675, 0.6656, 0.0577], ["Ga", 0.3361, 0.0032, 0.0573], ["Ga", 0.1677, 0.1675, 0.0563], ["Ga", 0.3343, 0.5001, 0.0563], ["Ga", 0.5005, 0.8327, 0.0565], ["Ga", 0.4999, 0.3344, 0.0562], ["Ga", 0.6658, 0.6663, 0.0563], ["Ga", 0.8331, 0.0005, 0.0569], ["Ga", 0.6666, 0.167, 0.0569], ["Ga", 0.8334, 0.5009, 0.0568], ["Ga", 0.9985, 0.834, 0.0577], ["Ga", 0.0003, 0.3329, 0.057], ["N", 0.0, 0.5, 0.071], ["N", 0.1667, 0.8333, 0.071], ["N", 0.0, 0.0, 0.071], ["N", 0.1667, 0.3333, 0.071], ["N", 0.3333, 0.6667, 0.071], ["N", 0.3333, 0.1667, 0.071], ["N", 0.5, 0.5, 0.071], ["N", 0.6667, 0.8333, 0.071], ["N", 0.5, 0.0, 0.071], ["N", 0.6667, 0.3333, 0.071], ["N", 0.8333, 0.6667, 0.071], ["N", 0.8333, 0.1667, 0.071], ["Ga", 0.0, 0.5, 0.1139], ["Ga", 0.1667, 0.8333, 0.1139], ["Ga", 0.0, 0.0, 0.1139], ["Ga", 0.1667, 0.3333, 0.1139], ["Ga", 0.3333, 0.6667, 0.1139], ["Ga", 0.3333, 0.1667, 0.1139], ["Ga", 0.5, 0.5, 0.1139], ["Ga", 0.6667, 0.8333, 0.1139], ["Ga", 0.5, 0.0, 0.1139], ["Ga", 0.6667, 0.3333, 0.1139], ["Ga", 0.8333, 0.6667, 0.1139], ["Ga", 0.8333, 0.1667, 0.1139], ["N", 0.1667, 0.6667, 0.1279], ["N", 0.3333, 1.0, 0.1279], ["N", 0.1667, 0.1667, 0.1279], ["N", 0.3333, 0.5, 0.1279], ["N", 0.5, 0.8333, 0.1279], ["N", 0.5, 0.3333, 0.1279], ["N", 0.6667, 0.6667, 0.1279], ["N", 0.8333, 1.0, 0.1279], ["N", 0.6667, 0.1667, 0.1279], ["N", 0.8333, 0.5, 0.1279], ["N", 0.0, 0.8333, 0.1279], ["N", 1.0, 0.3333, 0.1279], ["Ga", 0.1667, 0.6667, 0.1708], ["Ga", 0.3333, 1.0, 0.1708], ["Ga", 0.1667, 0.1667, 0.1708], ["Ga", 0.3333, 0.5, 0.1708], ["Ga", 0.5, 0.8333, 0.1708], ["Ga", 0.5, 0.3333, 0.1708], ["Ga", 0.6667, 0.6667, 0.1708], ["Ga", 0.8333, 1.0, 0.1708], ["Ga", 0.6667, 0.1667, 0.1708], ["Ga", 0.8333, 0.5, 0.1708], ["Ga", 0.0, 0.8333, 0.1708], ["Ga", 1.0, 0.3333, 0.1708], ["N", 0.0, 0.5, 0.1848], ["N", 0.1667, 0.8333, 0.1848], ["N", 0.0, 0.0, 0.1848], ["N", 0.1667, 0.3333, 0.1848], ["N", 0.3333, 0.6667, 0.1848], ["N", 0.3333, 0.1667, 0.1848], ["N", 0.5, 0.5, 0.1848], ["N", 0.6667, 0.8333, 0.1848], ["N", 0.5, 0.0, 0.1848], ["N", 0.6667, 0.3333, 0.1848], ["N", 0.8333, 0.6667, 0.1848], ["N", 0.8333, 0.1667, 0.1848], ["Ga", 0.0, 0.5, 0.2277], ["Ga", 0.1667, 0.8333, 0.2277], ["Ga", 0.0, 0.0, 0.2277], ["Ga", 0.1667, 0.3333, 0.2277], ["Ga", 0.3333, 0.6667, 0.2277], ["Ga", 0.3333, 0.1667, 0.2277], ["Ga", 0.5, 0.5, 0.2277], ["Ga", 0.6667, 0.8333, 0.2277], ["Ga", 0.5, 0.0, 0.2277], ["Ga", 0.6667, 0.3333, 0.2277], ["Ga", 0.8333, 0.6667, 0.2277], ["Ga", 0.8333, 0.1667, 0.2277], ["N", 0.1667, 0.6667, 0.2417], ["N", 0.3333, 1.0, 0.2417], ["N", 0.1667, 0.1667, 0.2417], ["N", 0.3333, 0.5, 0.2417], ["N", 0.5, 0.8333, 0.2417], ["N", 0.5, 0.3333, 0.2417], ["N", 0.6667, 0.6667, 0.2417], ["N", 0.8333, 1.0, 0.2417], ["N", 0.6667, 0.1667, 0.2417], ["N", 0.8333, 0.5, 0.2417], ["N", 0.0, 0.8333, 0.2417], ["N", 1.0, 0.3333, 0.2417], ["H", 0.3333, 1.0, 0.2641], ["H", 0.1667, 0.1667, 0.2641], ["H", 0.3333, 0.5, 0.2641], ["H", 0.5, 0.8333, 0.2641], ["H", 0.6667, 0.6667, 0.2641], ["H", 0.6667, 0.1667, 0.2641], ["H", 0.8333, 0.5, 0.2641], ["H", 0.0, 0.8333, 0.2641], ["H", 1.0, 0.3333, 0.2641], ["O", 0.8827, 0.4047, 0.7697], ["O", 0.8263, 0.0408, 0.9076], ["Ti", 0.0345, 0.1812, 0.7566], ["O", 0.502, 0.5124, 0.9567], ["O", 0.1668, 0.8204, 0.6546], ["Ti", 0.4171, 0.9127, 0.8747], ["O", 0.1685, 0.3486, 0.9583], ["Y", 0.7236, 0.1951, 0.7454], ["O", 0.6196, 0.6734, 0.7405], ["O", 0.4425, 0.6656, 0.8371], ["O", 0.6907, 0.3326, 0.7122], ["O", 0.2837, 0.1208, 0.6537], ["O", 0.2574, 0.8407, 0.7085], ["O", 0.4406, 0.7426, 0.7179], ["Ti", 0.5615, 0.1729, 0.6835], ["O", 0.0274, 0.5086, 0.9613], ["O", 0.8352, 0.6476, 0.6531], ["O", 0.8446, 0.6589, 0.7148], ["O", 0.3978, 0.1486, 0.7016], ["O", 0.7085, 0.3594, 0.8408], ["Y", 0.5114, 0.272, 0.8689], ["O", 0.4327, 0.4187, 0.7247], ["Y", 0.5066, 0.7096, 0.9317], ["O", 0.1476, 0.6423, 0.7664], ["O", 0.2124, 0.4125, 0.8391], ["O", 0.5879, 0.056, 0.7088], ["Ti", 0.8602, 0.8632, 0.9384], ["O", 0.3436, 0.5117, 0.9029], ["Ti", 0.7693, 0.0451, 0.8691], ["Y", 0.1773, 0.9852, 0.8809], ["O", 0.4706, 0.4377, 0.8474], ["Y", 0.8132, 0.7361, 0.8732], ["O", 0.5251, 0.3442, 0.9121], ["O", 0.2443, 0.8373, 0.8576], ["O", 0.373, 0.7064, 0.655], ["Ti", 0.4053, 0.5746, 0.7357], ["O", 0.2181, 0.494, 0.722], ["Y", 0.8518, 0.8145, 0.6798], ["O", 0.6895, 0.8036, 0.7913], ["O", 0.7829, 0.6716, 0.8277], ["O", 0.7289, 0.2331, 0.905], ["Y", 0.5959, 0.9211, 0.808], ["Y", 0.9365, 0.2874, 0.8102], ["O", 0.974, 0.8814, 0.9042], ["O", 0.4914, 0.9794, 0.9607], ["Y", 0.7034, 0.5215, 0.9324], ["Y", 0.3298, 0.3144, 0.6801], ["O", 0.1517, 0.3143, 0.6586], ["Ti", 0.1498, 0.4877, 0.941], ["Ti", 0.0574, 0.4767, 0.7469], ["O", 0.1072, 0.3755, 0.7758], ["O", 0.9911, 0.0016, 0.9598], ["Y", 0.5654, 0.8809, 0.678], ["Y", 0.5296, 0.1572, 0.9372], ["Y", 0.2467, 0.592, 0.8048], ["Y", 0.8464, 0.4925, 0.679], ["O", 0.6949, 0.8447, 0.9592], ["Y", 0.4096, 0.9107, 0.745], ["Y", 0.9106, 0.9016, 0.8053], ["Y", 0.3288, 0.3205, 0.9272], ["Y", 0.6581, 0.4974, 0.7344], ["Ti", 0.2303, 0.9637, 0.68], ["O", 0.375, 0.2835, 0.7904], ["Y", 0.3385, 0.1826, 0.7477], ["O", 0.9087, 0.9763, 0.7581], ["O", 0.3898, 0.1199, 0.8324], ["O", 0.4827, 0.4665, 0.656], ["O", 0.6266, 0.9557, 0.7581], ["O", 0.3962, 0.5801, 0.7755], ["O", 0.2411, 0.9624, 0.7619], ["O", 0.689, 0.708, 0.9111], ["O", 0.3773, 0.8382, 0.7969], ["O", 0.0203, 0.3836, 0.91], ["Ti", 0.7198, 0.8669, 0.7458], ["O", 0.0133, 0.5554, 0.7156], ["O", 0.347, 0.1734, 0.9579], ["O", 0.9796, 0.0077, 0.6555], ["O", 0.677, 0.3509, 0.9612], ["O", 0.9344, 0.2314, 0.7318], ["O", 0.0019, 0.7739, 0.7876], ["O", 0.6819, 0.8128, 0.6534], ["O", 0.4895, 0.0218, 0.6561], ["O", 0.5145, 0.1466, 0.7603], ["O", 0.0978, 0.978, 0.8369], ["O", 0.3115, 0.6405, 0.9584], ["Y", 0.5688, 0.581, 0.8045], ["O", 0.4362, 0.8065, 0.8998], ["Y", 0.888, 0.4202, 0.872], ["Y", 0.2338, 0.2209, 0.8274], ["O", 0.032, 0.1445, 0.8007], ["O", 0.1548, 0.1904, 0.7307], ["O", 0.0799, 0.9283, 0.7017], ["O", 0.6599, 0.3163, 0.6555], ["O", 0.8525, 0.7103, 0.9595], ["Y", 0.2057, 0.6356, 0.6849], ["Ti", 0.8631, 0.2126, 0.9233], ["Ti", 0.366, 0.513, 0.8614], ["O", 0.7673, 0.9299, 0.7078], ["O", 0.7988, 0.143, 0.6568], ["O", 0.2696, 0.2096, 0.8812], ["O", 0.408, 0.054, 0.8949], ["O", 0.7182, 0.1517, 0.7983], ["O", 0.0225, 0.5058, 0.6558], ["Y", 0.2264, 0.9072, 0.8092], ["O", 0.8286, 0.5603, 0.8917], ["O", 0.7948, 0.9251, 0.8478], ["Y", 0.8754, 0.5606, 0.8035], ["O", 0.0132, 0.5054, 0.8292], ["Y", 0.5667, 0.2484, 0.8022], ["Y", 0.9607, 0.1596, 0.6824], ["Y", 0.0591, 0.7765, 0.7372], ["O", 0.8319, 0.1869, 0.9608], ["O", 0.5895, 0.9995, 0.8547], ["O", 0.8867, 0.217, 0.8566], ["O", 0.6653, 0.4706, 0.7819]]}, "definitions": "The barrier for holes is the channel's valence edge less the insulator's, and that for electrons is the insulator's conduction edge less the channel's. By our own rule, the glass's valence edge passes over one filled level for every 20 anions, which in oxides usually puts it 0.2 to 0.7 eV under the highest, and with nitrogen can put it further. Its conduction edge passes over up to as many empty levels that are spread over fewer than ten atoms.", "run_times": ["r²SCAN and HSE06 on the channel's crystal (4 atoms): 11 s on 16 vCPUs (Intel Xeon).", "melt, quench and vibrations of the glass with PET-MAD, 6 runs (98 atoms): 1,587 to 1,662 s each on 4 vCPUs (AMD EPYC).", "r²SCAN relaxation of the glass in the DFT code, 6 runs (98 atoms): 84 to 285 s each on 16 vCPUs (AMD EPYC).", "levels of the glass in the DFT code, once with HSE06 and twice with dielectric-dependent PBE0, 6 runs (98 atoms): 215 to 351 s each on 16 vCPUs (AMD EPYC).", "melt and quench of the insulator on the channel with PET-MAD, 10 runs (283 atoms): 830 to 1,742 s each on 16 vCPUs (AMD EPYC, Intel Xeon).", "r²SCAN relaxation of the stack in the DFT code, 10 runs (373 atoms): 442 to 1,007 s each on 16 vCPUs (AMD EPYC, Intel Xeon)."]}